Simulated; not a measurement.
{"formula": "ZnGaAl2", "space_group": "P4/mmm", "property": "plasma frequency and Fermi velocity", "method": {"name": "r²SCAN", "program": "The DFT code and BoltzTraP2 26.3.1", "known_error": "In our tests on 28 metals, its plasma frequencies missed the measured ones by 13% in the median and were mostly too high, most of all in the magnets Fe and FeSn, at 1.7 and 2.6 times the measured."}, "notes": ["BoltzTraP2 interpolated the bands from 5184 irreducible k-points. The sums over the Fermi surface are at 300 K, without spin–orbit coupling. The plasma frequency is Drude's, unscreened. All electrons are taken to have one mean free path λ, which isn't calculated. Correlations that make electrons heavier are left out."], "structure": {"cell": {"a": 2.856, "c": 7.772}, "sites": [["Zn", "1a", 0, 0, 0], ["Ga", "1b", 0, 0, 0.5], ["Al", "2h", 0.5, 0.5, 0.2412]], "relaxed_in": "r²SCAN", "starting_structure": "a calculated one from the Alexandria database"}, "values": {"plasma_frequency_eV": 11.71, "rms_fermi_velocity_1e5_m_per_s": 15.6, "resistivity_times_mean_free_path_1e-16_ohm_m2": 5.87, "lowest_plasma_frequency_eV": 11.31, "highest_plasma_frequency_eV": 11.9, "resistivity_times_mean_free_path_along_best_axis_1e-16_ohm_m2": 5.71, "resistivity_times_mean_free_path_along_worst_axis_1e-16_ohm_m2": 6.22}, "ground_state": {"method": "r²SCAN", "program": "dft", "energy_above_hull_meV_per_atom": 71, "magnetic_order": "none"}, "notes_on_the_results": {"notes": ["The plasma frequency is 11.90 eV in the ab plane and 11.31 along c, with a root mean square of 11.71. On their own k-mesh, these sums have 0.34 states per eV and atom at the Fermi level.", "The resistivity times λ is 5.71 × 10⁻¹⁶ Ω m² in the ab plane and 6.22 along c, with a harmonic mean of 5.87."]}, "run_times": {"this_property": ["r²SCAN single point with band energies, 7 runs (4 atoms, 726 k-points): from 8 s (bands at 126 k-points) to 12 s (bands at 702 k-points) on 4 vCPUs (AMD EPYC), summing to 67 s.", "r²SCAN single point with band energies, 3 runs (4 atoms, 726 k-points): from 9 s (bands at 1,887 k-points) to 12 s (bands at 2,592 k-points) on 16 vCPUs (AMD EPYC), summing to 31 s.", "BoltzTraP2, band interpolation and Boltzmann transport, 4 runs (4 atoms, 5 bands): from 9 s (126 irreducible k-points) to 35 s (1,887 irreducible k-points) on 4 vCPUs (AMD EPYC), summing to 65 s.", "BoltzTraP2, band interpolation and Boltzmann transport (4 atoms, 5 bands, 5,184 irreducible k-points): 2.3 min on 32 vCPUs (AMD EPYC).", "Together these used 91 vCPU-minutes."]}}